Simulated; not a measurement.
{"formula": "CuInSe2", "space_group": "I-42d", "property": "point defect", "of": {"defect": "interstitial Cu"}, "method": {"name": "r²SCAN supercell at one k-point, searched from several starting structures in PBEsol, corrected for its size, and set against HSE06's band edges, with the energies of the states that are stable or nearly so from a larger supercell of 128 atoms", "program": "VASP 6.6.1, with our DFT code for the band edges and the permittivity, and pydefect 0.10.1 for the correction", "known_error": "This sort of defect wasn't checked systematically, but donors' levels deeper than 0.1 eV were 0.4 eV from measured ones on average, and anion vacancies' 0.6 eV; formation energies were 0.5 eV off for Schottky and Frenkel pairs, nearly all in halides, and a like calculation of neutral oxygen vacancies was 0.8 eV off; those tests had no larger supercell and no host whose gap r²SCAN closes."}, "notes": ["Charges from +3 to −3 were calculated, in a supercell of 48 atoms whose images lie 10.9 Å apart. There, at one mean-value k-point, away from Γ, VASP relaxed 24 defect structures with PBEsol, and then, with r²SCAN, the best at each charge that the defect held. A relaxation stops, often at its first step in the second functional, once it is predicted to gain under 4 meV more in the first or 8 meV in the second, and that gain is counted. One that runs out of steps may have up to 50 meV left. The size correction (after Kumagai and Oba) uses a static permittivity of 14.3 to 14.7 by axis, from our DFT code's perturbation theory with r²SCAN. That functional gives this crystal next to no gap, so the permittivity is a rough one, from a coarse k-mesh that avoids the points of high symmetry.", "Where Cu has a partly filled d or f shell, its levels are less sure, since r²SCAN misplaces such a shell.", "The remaining notes are on the crystal's structure and ground state.", "r²SCAN puts Cu's and Ag's filled d levels too high, so such a compound's gap is typically 0.6 to 1.1 eV too narrow, and can close."], "caution": "Some of these results are doubtful; see the notes after them.", "structure": {"cell": {"a": 5.803, "c": 11.67}, "sites": [["Cu", "4a", 0, 0, 0], ["In", "4b", 0, 0, 0.5], ["Se", "8d", 0.2205, 0.25, 0.125]], "relaxed_in": "r²SCAN", "starting_structure": "a measured one from the Crystallography Open Database"}, "values": {"host_band_gap_eV": 0.76, "stable_charges": [1, 0], "transition_levels": [{"charges": "+1/0", "above_valence_band_eV": 0.75, "below_conduction_band_eV": 0.01, "kind": "shallow donor"}], "formation_energy_with_fermi_level_at_valence_band_top_eV": {"+1": 0.6, "0": 1.35}, "formation_energy_with_fermi_level_in_mid_gap_eV": 0.98, "growth_for_these_energies": {"favours_the_defect": "most", "chemical_potentials_from_elements_at_0_K_eV": {"Cu": 0.0}, "in_equilibrium_with": ["elemental Cu"]}, "opposite_growth": {"chemical_potentials_from_elements_at_0_K_eV": {"Cu": -0.49}, "in_equilibrium_with": ["elemental Se", "solid CuIn₅Se₈ (structure by analogy)"], "adds_to_formation_energy_eV": 0.49}}, "ground_state": {"method": "r²SCAN", "program": "our DFT code", "energy_above_hull_meV_per_atom": 0, "magnetic_order": "none"}, "notes_on_the_results": {"notes": ["Aligned by the mean electrostatic potential, HSE06's valence-band top lies 0.56 eV below r²SCAN's, and its conduction-band bottom 0.15 eV above r²SCAN's, whose gap is 0.04 eV with the supercell's settings. Since its bands meet or nearly do, r²SCAN's edges needn't be the same states as HSE06's, so whatever rests on them is rough. Unless it is said below, a deep level stays put while those edges move, so its depth changes by that edge's shift.", "With r²SCAN, VASP also relaxed the states that are stable or nearly so in a larger supercell, of 128 atoms whose images lie 16.4 Å apart, and corrected them likewise. That changed their energies by −0.04 eV at +1. The results include those changes, while the structures and any other state's energy are the first cell's. Counting from the valence-band top, the first cell alone gave (+1/0) shallow, under 0.01 eV from the conduction-band bottom by a hydrogen-like model.", "The level (+1/0) is shallow: no deeper state of its electron was found by a search that began in PBEsol, and a hydrogen-like model with a calculated band mass of 0.067 free-electron masses binds it by under 0.01 eV.", "At a charge of +1, it has 4 Se at 2.49 to 2.65 Å, 2 Cu at 2.70 to 2.78 Å and 1 In at 2.81 Å.", "With the Fermi level at the valence-band top, the formation energy is 3.58 eV at a charge of −1, 5.09 eV at −2 and 6.82 eV at −3. By these runs those charges are never stable, and in a larger cell the defect may not keep them.", "Only its likeliest places were calculated, so a lower one may have been missed. With so narrow a gap in r²SCAN the bands are far from parabolic, so the band mass is rough, and so is a shallow level's depth. Only the nearest neighbours are listed, so longer bonds may be left out."]}, "run_times": {"this_property": ["Our DFT code, r²SCAN single point (8 atoms, 75 k-points): 8 s on 4 vCPUs (AMD EPYC).", "Our DFT code, HSE06 single point with band energies, 2 runs (8 atoms, 75 k-points): 48 s (bands at 1 k-point) and 62 s (bands at 3 k-points) on 16 vCPUs (AMD EPYC).", "Our DFT code, HSE06 single point (8 atoms, 75 k-points): 34 s on 16 vCPUs (AMD EPYC).", "Our DFT code, r²SCAN single point with band energies (8 atoms, 5×5×5 k-mesh, bands at 4 k-points): 9 s on 4 vCPUs (AMD EPYC).", "Our DFT code, r²SCAN DFPT permittivity and Born charges with their ground state (8 atoms, 75 k-points): 13 min on 4 vCPUs (AMD EPYC).", "Our DFT code, r²SCAN DFPT Γ-point phonons with their ground state (8 atoms, 75 k-points): 11 min on 16 vCPUs (AMD EPYC).", "pydefect, finite-size charge corrections, 27 runs: 2 to 4 s each on 4 vCPUs (Intel Xeon), summing to 61 s.", "Its runs, timed or not, include those on the perfect crystal, and any on an element, but not those behind its hull of competing phases."]}}